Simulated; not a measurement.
{"formula": "KGeVTe3", "space_group": "P2_1/m", "property": "magnetic ground state among collinear orders", "method": {"name": "r²SCAN+rVV10", "program": "dft", "known_error": "On insulators without a U in our tests, it told rightly whether a magnet has a net moment or is an antiferromagnet in 124 of 135, missed measured ordered moments by 0.4 μB on average, and gave an order to 9 of 22 that really have none. Its competing phases and elements may have used any of our builds. Put on one zero, their energies agreed within 0.13 meV per atom in nine of ten, but about one magnetic run in fifty ended in another state."}, "notes": ["The moments are spins alone, and a site's is that within a sphere whose radius is about 0.4 of its atom's shortest bond.", "A label such as Te1 counts that element's sites, in the structure's order.", "The values with spin–orbit coupling rest on a further run, with no atom moved and the spins started along c. All the others leave it out."], "caution": "Some of these results are doubtful; see the notes after them.", "structure": {"cell": {"a": 8.862, "b": 4.054, "c": 11.078, "beta": 113.97}, "sites": [["K", "2e", 0.0668, 0.25, 0.2782], ["Ge", "2e", 0.4303, 0.25, 0.5483], ["V", "2e", 0.5239, 0.25, 0.1328], ["Te", "2e", 0.2789, 0.25, 0.8942], ["Te", "2e", 0.6486, 0.25, 0.7958], ["Te", "2e", 0.7583, 0.25, 0.411]], "relaxed_in": "r²SCAN+rVV10", "starting_structure": "a calculated one from the Alexandria database"}, "values": {"magnetic_order": "ferromagnetic", "kind_of_order_is_decided_in_this_method": true, "net_moment_μB_per_formula_unit": 2.0, "magnetisation_T": 0.13, "site_moments_μB": {"V": 2.08, "Te1": -0.15, "Te2": -0.07, "Te3": -0.05}, "with_spin_orbit": {"sizes_of_spin_moments_μB": {"V": 2.1}, "net_spin_moment_μB_per_formula_unit": 2.03}, "without_it_on_the_same_k_points": {"sizes_of_spin_moments_μB": {"V": 2.08}, "net_spin_moment_μB_per_formula_unit": 2.0}, "list_of_orders": [{"order": "parallel spins", "energy_meV_per_magnetic_atom": 0}, {"order": "spins opposed in none of the V–V pairs at 3.45 Å, none at 8.56 Å and all at 8.76 Å", "energy_meV_per_magnetic_atom": 0.9}, {"order": "spins opposed in none of the V–V pairs at 3.45 Å, all at 8.56 Å and all at 8.76 Å", "energy_meV_per_magnetic_atom": 3.2}, {"order": "spins opposed in none of the V–V pairs at 3.45 Å, all at 8.56 Å and none at 8.76 Å", "energy_meV_per_magnetic_atom": 3.8}, {"order": "spins opposed in all of the V–V pairs at 3.45 Å, none at 8.56 Å and all at 8.76 Å", "energy_meV_per_magnetic_atom": 184}]}, "ground_state": {"method": "r²SCAN+rVV10", "program": "dft", "energy_above_hull_meV_per_atom": 48}, "notes_on_the_results": {"notes": ["By their coarse meshes of k-points, the list's energies can be several meV off.", "This is the lowest state found from 12 collinear starts. The list's distances and energies, per V, are from rougher runs with fewer k-points, on the structure relaxed from parallel spins. With the full k-points, and relaxed only where that promised a gain, the best other state lies 1.0 meV per V higher. The list leaves out further states, from +69 up.", "Calculated moments can open a gap as narrow as this crystal's in one that is really a metal, as r²SCAN's do in TaSe₂, though a real gap may also be wider."]}}